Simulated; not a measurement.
{"formula": "Ca4CuZn3", "space_group": "Pmm2", "property": "Bader charges", "method": {"name": "r²SCAN, with Bader's analysis of the density", "program": "our DFT code", "known_error": "In our tests on over 100 crystals, our DFT code's and VASP's mean charges of an element differed by 0.01 e in the median, and by about 0.3 e at most, in perchlorates, where our DFT code's match a calculation with all the electrons."}, "notes": ["Sites are numbered by element in the order of the structure's list, and are given only where an element's atoms differ by 0.05 e or more.", "A Bader charge is not an oxidation state: in a salt it's usually smaller, and in an alloy it also counts how the atoms share the space.", "Our own script averages the atoms' charges, and gives any maximum of the density on a bond between two like atoms of a non-metal or metalloid to those atoms.", "Electrons between the atoms, as in an electride, count as an atom's unless the density has a maximum there."], "structure": {"cell": {"a": 4.266, "b": 4.328, "c": 11.078}, "sites": [["Ca", "1a", 0, 0, 0], ["Ca", "1b", 0, 0.5, 0.2955], ["Ca", "1c", 0.5, 0, 0.5097], ["Ca", "1d", 0.5, 0.5, 0.7925], ["Cu", "1a", 0, 0, 0.7059], ["Zn", "1b", 0, 0.5, 0.5937], ["Zn", "1c", 0.5, 0, 0.2112], ["Zn", "1d", 0.5, 0.5, 0.0861]], "relaxed_in": "r²SCAN", "starting_structure": "a calculated one from the Alexandria database"}, "values": {"mean_charges_e": {"Ca": 1.3, "Cu": -1.36, "Zn": -1.28}, "charges_of_unlike_sites_e": {"Zn1": -1.22, "Zn2": -1.3, "Zn3": -1.33}, "mean_basin_volumes_Å3": {"Ca": 16.9, "Cu": 33.0, "Zn": 34.7}}, "ground_state": {"method": "r²SCAN", "program": "our DFT code", "energy_above_hull_meV_per_atom": 2, "magnetic_order": "none"}, "run_times": {"this_property": ["Our DFT code, r²SCAN single point with Bader charges (8 atoms, 432 k-points): 46 s on 4 vCPUs (AMD EPYC)."]}}